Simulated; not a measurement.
{"formula": "BiTeO4F", "space_group": "C2/m", "property": "refractive index and optical absorption", "method": {"name": "r²SCAN by independent particles, moved to HSE06's gap, without excitons, local fields, phonons or spin–orbit coupling", "program": "dft", "known_error": "In our tests on 54 crystals with direct gaps over 1.2 eV, it missed the refractive index measured below the gap by 3% on average, while Abbe numbers were about a quarter too high, and absorption near the edge was often only half the measured."}, "notes": ["If p, d or f levels of Bi and Te form a band edge, spin–orbit coupling mixes them, which can brighten a weak or forbidden transition, though not one that parity forbids, and can shrink the spread between polarisations.", "The onsets share the error of HSE06's gap. In our tests on 56 compounds of Tl, Pb or Bi, HSE06 without spin–orbit coupling missed the measured gap by 0.5 eV on average, and was usually too wide.", "Coordinates of k are in the reciprocal axes of the conventional cell.", "The remaining notes are on the crystal's structure and ground state.", "With spin–orbit coupling a gap in r²SCAN is usually too narrow, so it needn't be nearer the real one than the gap without."], "caution": "Some of these results are doubtful; see the notes after them.", "structure": {"cell": {"a": 9.622, "b": 7.41, "c": 7.114, "beta": 106.3}, "sites": [["Bi", "4i", 0.2, 0, 0.1308], ["Te", "4i", 0.3516, 0, 0.7062], ["O", "4i", 0.2223, 0, 0.4648], ["O", "4i", 0.4599, 0, 0.2865], ["O", "8j", 0.1889, 0.3136, 0.1485], ["F", "4i", 0.0209, 0, 0.8316]], "relaxed_in": "r²SCAN", "starting_structure": "a calculated one from the Alexandria database"}, "values": {"refractive_index_at_long_wavelengths": 1.94, "electronic_permittivity": 3.76, "refractive_index_at_589_nm": 2.01, "refractive_index_at_589_nm_by_polarisation": {"at 21° from c": 1.98, "along b": 2.02, "at 37° from a": 2.03}, "birefringence_at_long_wavelengths": 0.036, "birefringence_at_589_nm": 0.042, "abbe_number": 17, "onset_of_direct_absorption_at_1_per_μm_eV": 3.64, "onset_above_band_gap_eV": 0.02, "onset_of_direct_absorption_at_10_per_μm_eV": 3.96, "direct_absorption_at_589_nm_per_μm": 0, "efficiency_of_an_ideal_solar_cell_0.5_μm_thick_by_direct_absorption_percent": 0.7}, "ground_state": {"method": "r²SCAN", "program": "dft", "energy_above_hull_meV_per_atom": 138, "magnetic_order": "none"}, "notes_on_the_results": {"notes": ["Every transition is moved up by 0.86 eV, which makes the least direct gap 3.63 eV, as in HSE06. That is also its band gap.", "The transition across r²SCAN's least direct gap, at a point near k = (0.02, 0.5, −0.5), is weak: its Kane energy 2|p|²/m is 0.92 eV, as a mean over polarisations. The first transition at that point whose mean Kane energy is 1 eV or more lies 0.29 eV higher.", "Some polarisation reaches 1 per μm at 3.63 eV, and at 3.88 eV all of them do, a spread of 0.25 eV. The first polarisation lies along b and the last at 23° from c, 90° apart.", "Up to 11 eV, the mean ε₂, smoothed by 0.1 eV, has peaks of 3.4 at 4.2 eV, 3.7 at 5.5 eV and 4.4 at 8.8 eV.", "Spin–orbit coupling, which is left out, narrows the least direct gap by 0.26 eV, and may move the onsets by as much.", "The remaining notes are on the crystal's structure and ground state.", "Without spin–orbit coupling, a wide gap in r²SCAN of an oxide of Bi is typically within about 10% of the measured edge of absorption."]}, "run_times": {"this_property": ["HSE06 single point with band energies (14 atoms, 45 k-points, bands at 7 k-points): 21 s on 16 vCPUs (AMD EPYC).", "r²SCAN single point with independent-particle optics (14 atoms, 75 k-points, 111 bands, k·p interpolation between the k-points): 40 s on 4 vCPUs (AMD EPYC).", "r²SCAN single point with independent-particle optics (14 atoms, 75 k-points, 1 k-point for the optics, 25 empty bands): 20 s on 4 vCPUs (AMD EPYC).", "Together these used 9.6 vCPU-minutes."]}}